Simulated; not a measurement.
{"title": "NH₂(g) + H* → NH₃(g), at a surface N atom on H-covered AlN(000-1)", "sort": "abstraction by a radical", "process": "epitaxy on AlN from the vapour, or its doping, pretreatment or contamination", "equation": "NH₂(g) + H* → NH₃(g)", "surface": "H-covered AlN(000-1): the face that ends in N. Three top atoms in four bear H. The site is a surface N atom. In the equation, * marks a group on the surface.", "molecules": ["the amino radical"], "series": [{"series": "abstraction by a radical, as the crystal changes (reaction: NH₂(g) + H* → NH₃(g); face: (000-1); cover of the other sites: H)", "what_changes": "the crystal", "here": "AlN, at a surface N atom, with one top atom in four uncovered"}, {"series": "abstraction by a radical, as the reaction changes (crystal: AlN; face: (000-1); cover of the other sites: H; at a surface N atom, with one top atom in four uncovered)", "what_changes": "the reaction", "here": "NH₂(g) + H* → NH₃(g)"}, {"series": "abstraction by a radical, as the face changes (reaction: NH₂(g) + H* → NH₃(g); crystal: AlN; cover of the other sites: H)", "what_changes": "the face", "here": "(000-1), at a surface N atom, with one top atom in four uncovered"}], "method": {"slab": "The slab has 8 atomic layers, and was built at the bulk's r²SCAN+rVV10 lattice constants. Its lowest two layers are held, as is the underside's ending of H on three dangling bonds in four and NH₃ on the fourth. The top's reconstruction and cover were chosen, and weren't tested against others. For this record DFT relaxed all but the 45 held atoms of the slab's 126 (Al₄₈N₅₁H₂₇), in a periodic cell of 10.75 by 10.75 Å at 120° (1.00 nm²) that is 27.5 Å high. Any DFT that went into making the slab beforehand, as for its lattice constants, was done in our DFT code, another plane-wave PAW code.", "dft": "Plane-wave PAW DFT in VASP 6.6.1, with a cutoff of 500 eV, a 2×2 mesh of k-points shifted from Γ by 0.5 and 0.5 of a step, Gaussian smearing of 0.02 eV and a dipole correction. Each gas is one molecule in a box, at the same cutoff. The PAW datasets are VASP's Al, H_GW and N_GW_new, whose projectors are applied in real space on slabs. Structures were converged on r²SCAN+rVV10's own forces, to 0.03 eV/Å unless a doubt says otherwise, by our optimiser, in which a learned potential only chooses the next point. Each energy is then a single point from a fresh start, with its total moment held at a whole number. Where a closed shell on a slab had orbitals that polarise easily, or a narrow gap, a start with opposed moments was tried too, and a triplet if that won, if the gap was narrow or, in r²SCAN+rVV10, if one atom had filled and empty levels close together. A molecule with a small gap was tried at other total moments. Other methods began from r²SCAN+rVV10's moments, and on a slab kept an open shell's total. The lowest state is given, and that search can miss a lower one. The values in HSE06-D3(BJ), rev-vdW-DF2 and RPBE are such single points on r²SCAN+rVV10's structures, and not those methods' own minima or saddles. RPBE has no dispersion term, so can put a state that dispersion binds, as it does a large adsorbed molecule, far too high. Short launches in RPBE start each run, seed its spins, and print the charges of r²SCAN+rVV10's orbitals, which they then hold still. Their energies and forces, of which VASP can warn, aren't used.", "search": "Paths were searched with the potential PET-MAD (PET-MAD-S 1.6, learned from r²SCAN without spin), with D3(BJ) added. From 1 choice of reacting atoms it relaxed 100 poses with the bonds half made, tried to climb from 6 of them to saddles, and drove the bonds from 10 other starts, and found 14 paths, repeats included. 3 of the lowest paths were then tried in DFT. The record gives one that runs downhill from the gas if there is one, and otherwise the lowest, preferring those without side reactions. Each saddle has a negative curvature in DFT, and was followed down on both sides. A lower path, or another reaction altogether, may exist. Any barrier between the gas and the path's start wasn't searched for in DFT.", "zero_point_terms": "They are harmonic, from the vibrations of 8 atoms at and around the reacting bonds, with all the others held. Each is for r²SCAN+rVV10's own states, and needn't suit a method whose value is between others. DFT's are from central differences of 0.03 Å, which soften the turning of an X–H, so that a free H₂'s or HF's reads up to about 200i cm⁻¹. "}, "known_errors": ["This sort of step missed our check against measurements. Against 3 measured activation energies for an H atom to take hydrogen from silicon or diamond, with zero-point terms added and the lowest of our mechanisms for each, r²SCAN+rVV10 was off by 0.15 eV on average (131% of their mean size), and too low in each. Most of that error is diamond's, as silicon has almost no barrier. These checks, and any counts of repeated searches, are from calculations in our DFT code, another code. On our DFT code's structures for 81 cases, VASP's barriers and energies differed from that code's by a mean 0.016 eV in r²SCAN+rVV10 (1.4% of their mean size), by 0.009 eV or less in HSE06-D3(BJ) and RPBE (under 1%), and by 0.031 eV in rev-vdW-DF2 (3%). In the 38 quickest of 64 cases that were repeated whole, r²SCAN+rVV10's values differed by a median 0.013 eV (1%). But three of those searches ended with another path or site, and had values up to fourfold, or 1.5 eV, apart.", "In 94 random steps of this kind, a second search with two to four times the tries found a path more than 0.1 eV lower, or one with no barrier, in 6, where barriers averaged 1.0 eV. Six slower ones hadn't ended, and neither search can find a mechanism that wasn't among its routes.", "In our DFT code, a finer k-mesh moved barriers and reaction energies by under 0.01 eV on average (under 1%), and by 0.17 eV at most.", "Energies are electronic ones, extrapolated to no smearing, with no zero-point, thermal or entropy terms and no spin–orbit coupling. They hold for this slab and coverage, and the slab's size wasn't varied for this case."], "doubts": ["Some of these results are doubtful; see the notes after them."], "reacting_bonds": {"site_and_mechanism": "the radical bonds to the H atom", "bonds_to_form": ["N127–H125"], "bonds_to_break": ["N5–H125"]}, "outcome": "One saddle was found on the path.", "values": [{"quantity": "barrier", "definition": "The energy of the saddle less that of the adsorbed complex. The path itself starts 0.13 eV above the latter, and no barrier between those two was calculated.", "eV": {"r²SCAN+rVV10": 0.48, "HSE06-D3(BJ)": 0.5, "rev-vdW-DF2": 0.44, "RPBE": 0.33}, "agreement": "The slab's 3 methods with dispersion span 0.06 eV, or 12% of r²SCAN+rVV10's value.", "zero_point_term_to_add_eV": {"r²SCAN+rVV10": -0.16}}, {"quantity": "saddle's energy from the gas", "definition": "The energy of the saddle less that of the reactants apart. It's negative where the saddle lies below the gas's level.", "eV": {"r²SCAN+rVV10": -0.09, "HSE06-D3(BJ)": 0.02, "rev-vdW-DF2": -0.26, "RPBE": 0.15}, "agreement": "The slab's 3 methods with dispersion lie on both sides of zero, and span 0.28 eV. RPBE, without dispersion, has the opposite sign to r²SCAN+rVV10.", "zero_point_term_to_add_eV": {"r²SCAN+rVV10": -0.02}}, {"quantity": "reverse barrier", "definition": "The energy of the saddle less that of the path's end.", "eV": {"r²SCAN+rVV10": 0.44, "HSE06-D3(BJ)": 0.48, "rev-vdW-DF2": 0.41, "RPBE": 0.49}, "agreement": "The slab's 3 methods with dispersion span 0.07 eV, or 16% of r²SCAN+rVV10's value.", "zero_point_term_to_add_eV": {"r²SCAN+rVV10": -0.17}}, {"quantity": "adsorption energy", "definition": "The energy of the adsorbed complex less that of the reactants apart. It's negative where the gas binds, before it reacts. Only places near the reacting sites were searched.", "eV": {"r²SCAN+rVV10": -0.57, "HSE06-D3(BJ)": -0.48, "rev-vdW-DF2": -0.69, "RPBE": -0.18}, "agreement": "The slab's 3 methods with dispersion agree on the sign, and span 0.21 eV, or 37% of r²SCAN+rVV10's value. RPBE, without dispersion, has the same sign as r²SCAN+rVV10.", "zero_point_term_to_add_eV": {"r²SCAN+rVV10": 0.14}}, {"quantity": "reaction energy", "definition": "The energy of the products apart less that of the reactants apart. It's negative where the step releases energy. The surface after was relaxed from this path's end, and may not be in its lowest form.", "eV": {"r²SCAN+rVV10": -0.08, "HSE06-D3(BJ)": -0.01, "rev-vdW-DF2": -0.24, "RPBE": -0.22}, "agreement": "The slab's 3 methods with dispersion agree on the sign, and span 0.23 eV. RPBE, without dispersion, has the same sign as r²SCAN+rVV10.", "zero_point_term_to_add_eV": {"r²SCAN+rVV10": 0.1}}, {"quantity": "reaction energy before anything leaves", "definition": "The energy of the path's end less that of the reactants apart.", "eV": {"r²SCAN+rVV10": -0.52, "HSE06-D3(BJ)": -0.47, "rev-vdW-DF2": -0.66, "RPBE": -0.34}, "agreement": "The slab's 3 methods with dispersion agree on the sign, and span 0.19 eV, or 37% of r²SCAN+rVV10's value. RPBE, without dispersion, has the same sign as r²SCAN+rVV10.", "zero_point_term_to_add_eV": {"r²SCAN+rVV10": 0.16}}, {"quantity": "desorption energy of what leaves", "definition": "The energy of the products apart less that of the path's end. It includes the surface's relaxation afterwards, and no barrier to it was searched for.", "eV": {"r²SCAN+rVV10": 0.44, "HSE06-D3(BJ)": 0.46, "rev-vdW-DF2": 0.42, "RPBE": 0.12}, "agreement": "The slab's 3 methods with dispersion agree on the sign, and span 0.04 eV, or 9% of r²SCAN+rVV10's value. RPBE, without dispersion, has the same sign as r²SCAN+rVV10.", "zero_point_term_to_add_eV": {"r²SCAN+rVV10": -0.06}}], "rate_constants": {"about": "log₁₀ of rates in s⁻¹ over one saddle at one site, by harmonic transition-state theory. Each takes its method's energies, and r²SCAN+rVV10's quantum vibrations of the atoms that the zero-point terms cover, with those under 50 cm⁻¹ raised to that. The spread is that of the methods with dispersion. It isn't the whole error, since tunnelling, other paths, anharmonic motion and the other atoms' entropy are left out. None is given where a barrier is too low for the theory, or from a molecule that the method binds by under 3kT. They haven't been checked against measurements, and aren't rates of growth or etching.", "tables": [{"of": "From the gas over the saddle. It's for a free site and an ideal gas at 1 Torr, and holds while adsorbed molecules mostly desorb again. None is given where they would mostly fill the site.", "rates": [{"celsius": 1100, "log10_per_second": {"r²SCAN+rVV10": 3.9, "HSE06-D3(BJ)": 3.5, "rev-vdW-DF2": 4.5, "RPBE": 3.0}, "spread_in_decades": 1.0}, {"celsius": 1350, "log10_per_second": {"r²SCAN+rVV10": 4.0, "HSE06-D3(BJ)": 3.7, "rev-vdW-DF2": 4.5, "RPBE": 3.2}, "spread_in_decades": 0.8}, {"celsius": 1600, "log10_per_second": {"r²SCAN+rVV10": 4.1, "HSE06-D3(BJ)": 3.8, "rev-vdW-DF2": 4.5, "RPBE": 3.4}, "spread_in_decades": 0.7}]}, {"of": "From the adsorbed complex over the saddle. The molecule can desorb instead, so this doesn't rank gases by how readily they react.", "rates": [{"celsius": 1100, "log10_per_second": {"r²SCAN+rVV10": 12.4, "HSE06-D3(BJ)": null, "rev-vdW-DF2": null, "RPBE": null}}]}, {"of": "Backwards from the path's end over the saddle. The molecule can desorb instead, so this doesn't rank gases by how readily they react.", "rates": [{"celsius": 1100, "log10_per_second": {"r²SCAN+rVV10": 11.5, "HSE06-D3(BJ)": 11.3, "rev-vdW-DF2": 11.6, "RPBE": null}, "spread_in_decades": 0.3}]}]}, "notes": ["In the potential, 9 of the 14 paths that were found reached the product with no saddle.", "HSE06-D3(BJ)'s exact exchange is on VASP's coarser grid (PRECFOCK = Fast). "], "states": {"about": "All of these are r²SCAN+rVV10's, unless a key names another method. An atom's number is its place in the cell, and a bonded neighbour is any atom within about 1.3 times the sum of the covalent radii, which at a saddle can be a mere contact. Energies count from the surface before the step, with any arriving gas far away. An imaginary wavenumber is from DFT's curvature along a direction that the optimiser's model gave, so its size is roughly a lower limit. Stiff vibrations are the harmonic ones above 1300 cm⁻¹, of the atoms around the reacting bonds alone. An atom's moment is that within its Voronoi cell. A slab's gap and edges are those of the whole thin slab at its k-points, surface states and underside included, so they aren't the material's own. Those points omit Γ, so they can overstate even the slab's gap, and serve only to compare states. Where a molecule has no bound empty level, its LUMO is a state of its box. The dipole is the whole cell's, and is positive where its positive end is on top. Bader's charges are from VASP's smooth valence density, in basins that critic2 found, and in tests lay up to 0.23 e from those of our DFT code (about 6% of Si's, and 10% of H's). ", "in_order": [{"state": "the surface before the step", "is": "a minimum", "lengths_Å": {"N5–H125": 1.02}, "stiff_vibrations_per_cm": [3413], "bonded_neighbours_Å": {"N5": "H125 1.02, Al18 1.89, Al19 1.91, Al15 1.91", "H125": "N5 1.02"}, "bader_charges_e": {"N5": -2.04, "H125": 0.41}, "gap_eV": {"r²SCAN+rVV10": 3.58, "HSE06-D3(BJ)": 4.06}, "band_edges_from_the_vacuum_eV": {"r²SCAN+rVV10": {"highest_filled": -4.28, "lowest_empty": -0.69}, "HSE06-D3(BJ)": {"highest_filled": -4.77, "lowest_empty": -0.71}}, "dipole_e_Å": 1.01}, {"state": "the arriving gas", "is": "a molecule of NH₂", "stiff_vibrations_per_cm": [1528, 3344, 3433], "bonded_neighbours_Å": {"N127": "H128 1.03, H129 1.03"}, "bader_charges_e": {"N127": -0.79}, "moments_muB": {"molecule": 1.0, "N127": 0.86}, "homo_lumo_gap_eV": {"r²SCAN+rVV10": 3.94, "HSE06-D3(BJ)": 5.16}}, {"state": "the adsorbed complex", "is": "a minimum off the path, the lowest that was found with the gas whole, which may lie at another site", "energy_eV": -0.57, "lengths_Å": {"N127–Al15": 2.24, "N127–N1": 2.38}, "stiff_vibrations_per_cm": [1555, 3392, 3423, 3482], "bonded_neighbours_Å": {"N1": "Al13 1.81, Al23 1.81, Al15 1.83", "Al15": "N1 1.83, N3 1.90, N5 1.90, N27 2.00, N127 2.24", "N127": "H129 1.02, H128 1.02, Al15 2.24"}, "bader_charges_e": {"N1": -2.05, "Al15": 2.43, "N127": -1.14, "sum over the atoms from the gas": -0.39}, "moments_muB": {"cell": 1.0, "N127": 0.5, "N1": 0.4}, "gap_eV": {"r²SCAN+rVV10": 1.89, "HSE06-D3(BJ)": 2.79}, "dipole_e_Å": 0.98, "other_bonds_since_the_reactants": "Al15–N127 formed"}, {"state": "the path's start", "is": "a minimum", "energy_eV": -0.45, "lengths_Å": {"N127–H125": 2.49, "N5–H125": 1.03}}, {"state": "the saddle", "is": "a saddle", "energy_eV": -0.09, "lengths_Å": {"N127–H125": 1.26, "N5–H125": 1.25}, "angles_deg": {"N5–H125–N127": 161}, "imaginary_wavenumber_per_cm": 1350, "stiff_vibrations_per_cm": [1351, 1554, 3308, 3451], "bonded_neighbours_Å": {"N5": "H125 1.25, Al18 1.88, Al19 1.89, Al15 1.90", "H125": "N5 1.25, N127 1.26", "N127": "H129 1.02, H128 1.03, H125 1.26"}, "bader_charges_e": {"N5": -1.92, "H125": 0.42, "N127": -1.03}, "moments_muB": {"cell": 1.0, "N127": 0.45, "N5": 0.35}, "gap_eV": {"r²SCAN+rVV10": 0.48, "HSE06-D3(BJ)": 1.32}, "dipole_e_Å": 0.9}, {"state": "the path's end", "is": "a minimum", "energy_eV": -0.52, "lengths_Å": {"N127–H125": 1.02, "N5–H125": 2.78}, "stiff_vibrations_per_cm": [1642, 1673, 3271, 3485, 3555], "bonded_neighbours_Å": {"N5": "Al18 1.87, Al15 1.88, Al19 1.88", "H125": "N127 1.02", "N127": "H129 1.01, H125 1.02, H128 1.03"}, "bader_charges_e": {"N5": -1.77, "H125": 0.41, "N127": -1.31}, "moments_muB": {"cell": 1.0, "N5": 0.76}, "gap_eV": {"r²SCAN+rVV10": 0.52, "HSE06-D3(BJ)": 1.4}, "dipole_e_Å": 0.91}, {"state": "the surface after the step", "is": "a minimum", "bonded_neighbours_Å": {"N5": "Al18 1.86, Al19 1.88, Al15 1.88"}, "bader_charges_e": {"N5": -1.77}, "moments_muB": {"cell": 1.0, "N5": 0.78}, "gap_eV": {"r²SCAN+rVV10": 0.57, "HSE06-D3(BJ)": 1.46}, "band_edges_from_the_vacuum_eV": {"r²SCAN+rVV10": {"highest_filled": -4.45, "lowest_empty": -3.88}, "HSE06-D3(BJ)": {"highest_filled": -4.9, "lowest_empty": -3.44}}, "dipole_e_Å": 0.91}, {"state": "the leaving gas", "is": "a molecule of NH₃", "lengths_Å": {"N127–H125": 1.01}, "stiff_vibrations_per_cm": [1662, 1666, 3449, 3570, 3574], "bonded_neighbours_Å": {"H125": "N127 1.01", "N127": "H129 1.01, H125 1.01, H128 1.01"}, "bader_charges_e": {"H125": 0.41, "N127": -1.23}, "homo_lumo_gap_eV": {"r²SCAN+rVV10": 6.2, "HSE06-D3(BJ)": 6.75}}]}, "structures": {"about": "Positions in Å of the reacting groups and the atoms that hold them, with the vacuum along +z. The slab is periodic in its plane, so two bonded atoms may be printed a cell apart. The minima and saddles are r²SCAN+rVV10's.", "the path's start": "N5 1.79 3.10 16.32; Al15 0.93 1.49 15.76; Al18 3.59 3.11 15.73; Al19 0.93 4.71 15.75; H125 1.84 3.11 17.35; N127 2.67 4.84 18.94; H128 2.28 5.50 18.23; H129 2.04 4.90 19.74", "the saddle": "N5 1.79 3.11 16.24; Al15 0.93 1.49 15.77; Al18 3.60 3.10 15.71; Al19 0.92 4.71 15.74; H125 2.01 3.23 17.46; N127 2.08 3.74 18.61; H128 1.96 4.74 18.38; H129 1.21 3.46 19.06", "the path's end": "N5 1.78 3.10 16.13; Al15 0.92 1.48 15.76; Al18 3.61 3.11 15.72; Al19 0.91 4.73 15.75; H125 2.34 3.74 18.77; N127 2.74 4.66 18.92; H128 2.29 5.29 18.24; H129 2.47 4.96 19.85"}, "notes_on_the_results": {"doubts": ["In the adsorbed complex, from which the barrier counts, the gas is bonded to Al15 and not to the reacting site. It binds there by 0.57 eV in r²SCAN+rVV10, so much of that value may be its release, and not the reaction's own barrier."]}, "run_times": ["relaxations with the learned potential PET-MAD and D3(BJ) (126 atoms): 33 s on 8 vCPUs (AMD EPYC).", "search for the step's paths with the learned potential PET-MAD and D3(BJ) (129 atoms): 568 s on 16 vCPUs (Intel Xeon).", "r²SCAN+rVV10 relaxation in VASP, with the learned potential PET-MAD choosing the steps, 5 runs (125 to 129 atoms): 336 to 12,743 s each on 32 vCPUs (AMD EPYC, Intel Xeon).", "r²SCAN+rVV10 single point in VASP, after a rough start in RPBE, 8 runs (125 to 129 atoms): 376 to 2,336 s each on 32 vCPUs (AMD EPYC, Intel Xeon).", "r²SCAN+rVV10 relaxation of a molecule in VASP, with the learned potential PET-MAD choosing the steps, 2 runs (3 to 4 atoms): 109 to 465 s each on 8 vCPUs (AMD EPYC).", "r²SCAN+rVV10 single point of a molecule in VASP, after a rough start in RPBE, 2 runs (3 to 4 atoms): 94 to 273 s each on 8 vCPUs (AMD EPYC).", "r²SCAN+rVV10 search for saddles and their ends in VASP, with the learned potential PET-MAD choosing the steps (129 atoms): 44,844 s on 32 vCPUs (AMD EPYC).", "rev-vdW-DF2 single point of a molecule in VASP, after a rough start in RPBE, 2 runs (3 to 4 atoms): 30 to 160 s each on 8 vCPUs (AMD EPYC, Intel Xeon).", "RPBE single point of a molecule in VASP, after a rough start in RPBE, 2 runs (3 to 4 atoms): 15 to 53 s each on 8 vCPUs (AMD EPYC, Intel Xeon).", "HSE06-D3(BJ) single point of a molecule in VASP, after a rough start in RPBE, 2 runs (3 to 4 atoms): 28 to 68 s each on 8 vCPUs (AMD EPYC).", "rev-vdW-DF2 single point in VASP, after a rough start in RPBE (126 atoms): 432 s on 16 vCPUs (AMD EPYC).", "RPBE single point in VASP, after a rough start in RPBE (126 atoms): 202 s on 16 vCPUs (AMD EPYC).", "HSE06-D3(BJ) single point in VASP, after a rough start in RPBE, 5 runs (125 to 129 atoms): 2,849 to 7,372 s each on 32 vCPUs (AMD EPYC, Intel Xeon).", "rev-vdW-DF2 single point in VASP, after a rough start in RPBE, 4 runs (125 to 129 atoms): 341 to 1,205 s each on 32 vCPUs (AMD EPYC, Intel Xeon).", "RPBE single point in VASP, after a rough start in RPBE, 4 runs (125 to 129 atoms): 310 to 558 s each on 32 vCPUs (AMD EPYC, Intel Xeon).", "r²SCAN+rVV10 force constants by finite differences in VASP, 5 runs (125 to 129 atoms): 4,224 to 15,932 s each on 32 vCPUs (AMD EPYC, Intel Xeon).", "r²SCAN+rVV10 force constants by finite differences in VASP, 2 runs (3 to 4 atoms): 567 to 1,435 s each on 8 vCPUs (AMD EPYC, Intel Xeon)."]}